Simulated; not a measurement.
{"formula": "ScInSnF6", "space_group": "P3m1", "property": "Bader charges", "method": {"name": "r²SCAN+rVV10, with Bader's analysis of the density", "program": "our DFT code", "known_error": "In our tests on over 100 crystals, our DFT code's and VASP's mean charges of an element differed by 0.01 e in the median, and by about 0.3 e at most, in perchlorates, where our DFT code's match a calculation with all the electrons."}, "notes": ["A Bader charge is not an oxidation state: in a salt it's usually smaller, and in an alloy it also counts how the atoms share the space.", "Our own script averages the atoms' charges, and gives any maximum of the density on a bond between two like atoms of a non-metal or metalloid to those atoms.", "The values leave out spin–orbit coupling.", "The remaining notes are on the crystal's structure and ground state.", "The gap of a halide in r²SCAN+rVV10 is typically 25 to 35% too narrow, by our tests.", "With spin–orbit coupling a gap in r²SCAN+rVV10 is usually too narrow, so it needn't be nearer the real one than the gap without."], "structure": {"cell": {"a": 5.982, "c": 4.807}, "sites": [["Sc", "1a", 0, 0, 0], ["In", "1b", "1/3", "2/3", 0.4443], ["Sn", "1c", "2/3", "1/3", 0.9313], ["F", "3d", 0.1602, 0.8398, 0.7777], ["F", "3d", 0.8257, 0.1743, 0.2154]], "relaxed_in": "r²SCAN+rVV10", "starting_structure": "a calculated one from the Alexandria database"}, "values": {"mean_charges_e": {"Sc": 2.23, "In": 0.95, "Sn": 1.6, "F": -0.8}, "mean_basin_volumes_Å3": {"Sc": 8.3, "In": 26.6, "Sn": 23.0, "F": 15.2}}, "ground_state": {"method": "r²SCAN+rVV10", "program": "our DFT code", "energy_above_hull_meV_per_atom": 104, "magnetic_order": "none"}, "notes_on_the_results": {"notes": ["The remaining notes are on the crystal's structure and ground state.", "The crystal's relaxation began in space group P3 with 9 atoms in the primitive cell, and ended within 0.03 Å of the higher symmetry of space group P3m1."]}, "run_times": {"this_property": ["Our DFT code, r²SCAN+rVV10 single point with Bader charges (9 atoms, 324 k-points): 21 s on 4 vCPUs (AMD EPYC)."]}}